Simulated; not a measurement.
{"formula": "Mg2GeSe4", "space_group": "Pnma", "property": "point defect", "of": {"defect": "Sb on Ge's site"}, "method": {"name": "HSE06 supercell at one k-point, with the atoms held where r²SCAN left them after a search in PBEsol, and corrected for its size", "program": "VASP 6.6.1, with our DFT code for the band gap and the permittivities, and pydefect 0.10.1 for the correction", "known_error": "Twenty donors' levels were 0.13 eV from measured ones on average, but the eight deeper than 0.1 eV were 0.3 off and the worst 1.2."}, "notes": ["Charges from +1 to −1 were calculated, in a supercell of 56 atoms whose images lie 10.1 Å apart. There, at one mean-value k-point, away from Γ, VASP relaxed eleven defect structures with PBEsol, and then, with r²SCAN, the best at each charge that the defect held. A relaxation stops, often at its first step in the second functional, once it is predicted to gain under 4 meV more in the first or 8 meV in the second, and that gain is counted. One that runs out of steps may have up to 50 meV left. The size correction (after Kumagai and Oba) uses a static permittivity of 9.8 to 11.5 by axis.", "Only the nearest neighbours are listed, so longer bonds may be left out.", "The remaining notes are on the crystal's structure and ground state.", "The gap in r²SCAN is typically 20 to 30% too narrow, by our tests."], "caution": "Some of these results are doubtful; see the notes after them.", "values": {"host_band_gap_eV": 2.43, "stable_charges": [1, 0, -1], "transition_levels": [{"charges": "+1/0", "above_valence_band_eV": 1.55, "below_conduction_band_eV": 0.88}, {"charges": "0/-1", "above_valence_band_eV": 1.77, "below_conduction_band_eV": 0.65}]}, "structure": {"cell": {"a": 13.503, "b": 7.856, "c": 6.341}, "sites": [["Mg", "4a", 0, 0, 0], ["Mg", "4c", 0.2312, 0.25, 0.4968], ["Ge", "4c", 0.4116, 0.25, 0.9108], ["Se", "4c", 0.0709, 0.25, 0.748], ["Se", "4c", 0.4073, 0.25, 0.2787], ["Se", "8d", 0.168, 0.5157, 0.2458]], "relaxed_in": "r²SCAN", "starting_structure": "a calculated one from the Materials Project"}, "ground_state": {"method": "r²SCAN", "program": "our DFT code", "energy_above_hull_meV_per_atom": 0, "magnetic_order": "none"}, "notes_on_the_results": {"notes": ["VASP then ran HSE06 on three of the defect's structures and on the perfect cell, with the atoms held. Those are the states that were stable in r²SCAN or might become so, and the hybrid hasn't tested any other charge. The valence-band top is the perfect cell's highest level, moved by r²SCAN's step from its k-point to the true top, and the gap of 2.4 eV is HSE06's by our DFT code.", "As the Fermi level rises through the gap, the defect's charge goes from +1 to 0, then −1. (+1/0) lies 1.55 eV above the valence-band top and 0.88 eV below the conduction-band bottom. (0/−1) lies 1.77 eV above the valence-band top and 0.65 eV below the conduction-band bottom.", "Counting from the valence-band top, the study from r²SCAN's energies, in the same gap, has (+1/0) at 1.46 eV; (0/−1) at 1.78 eV.", "At a charge of +1, it has 4 Se at 2.48 to 2.52 Å, where Ge had 4 Se at 2.33 to 2.38 Å. At a charge of 0, with one unpaired electron and 87% of the atoms' spin on four Se and one Sb, it has 4 Se at 2.61 Å, where Ge had 4 Se at 2.33 to 2.38 Å. At a charge of −1, it has 4 Se at 2.65 to 2.85 Å, where Ge had 4 Se at 2.33 to 2.38 Å, and lies 0.5 Å off the site, and one Se atom has moved 0.8 Å away from the defect's site.", "The charge 0 is stable by only 0.11 eV, which is within this method's error, so it may not be stable at all. HSE06 often makes so wide a gap too narrow, by a few tenths of an eV or, in the widest, by over 2 eV, so levels may lie further from one edge or both than is given, and one just inside the true gap may be missed.", "The remaining notes are on the crystal's structure and ground state.", "Learned potentials relaxed some other structures of this formula and put them higher, and DFT didn't calculate them, so one may still be lower."]}, "run_times": {"this_property": ["Our DFT code, r²SCAN single point (28 atoms, 18 k-points): 24 s on 4 vCPUs (AMD EPYC).", "Our DFT code, HSE06 single point with band energies (28 atoms, 18 k-points, bands at 1 k-point): 2.7 min on 32 vCPUs (AMD EPYC).", "Our DFT code, r²SCAN single point with band energies (28 atoms, 32 k-points, bands at 4 k-points): 13 s on 16 vCPUs (AMD EPYC).", "Our DFT code, r²SCAN DFPT Γ-point phonons, permittivity and Born charges with their ground state (28 atoms, 24 k-points, further k-points of its own for the field's response): 5.5 min on 16 vCPUs (AMD EPYC).", "pydefect, finite-size charge corrections, 12 runs: 2 to 3 s each on 4 vCPUs, summing to 32 s.", "Its runs, timed or not, include those on the perfect crystal, and the semilocal search for the defect's structures."]}}